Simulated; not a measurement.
{"molecule": "MoCl3(NMe2)", "what": "The cross section and rate for the ionisation of trichloro(dimethylamido)molybdenum by electrons, with its polarisability, in the gas", "formula": "C2H6Cl3MoN", "ligands": {"NMe2": "dimethylamido"}, "about": "Each species is calculated as one molecule in vacuum, in its lowest form found. Molecules are chosen to fill series, and some have never been made.", "series": ["The ions of MCl3(NMe2), in the gas", "The ions of MoCl3X, in the gas", "The ions of MoClₙ(NMe2), in the gas", "The ions of MoCl₄₋ₙ(NMe2)ₙ, in the gas"], "method": {"structure": "The lowest form found of the neutral, a triplet, from starts that the learned potential OrbMol-v2 proposed. It was relaxed in ωB97X-D3(BJ), in PySCF.", "cross_section": "The binary-encounter-Bethe (BEB) model of Kim and Rudd (Phys. Rev. A 50, 3954), a formula with no fitted constant, on the binding and kinetic energies of Hartree–Fock orbitals from PySCF 2.15.1. Those are in def2-TZVP. The level with the largest share (72%) of the orbital that ωB97X-D3(BJ)'s ion lacks is moved to ωB97M-V's vertical ionisation energy, as is any that lies above that, and the others keep Hartree–Fock's energies, which are often too deep. The rates depend strongly on those levels, so they're rougher than the peak. It's the total over all the ions that a collision gives, but leaves out excitation followed by autoionisation. Orbitals of like energies are listed together. Atoms beyond Ne have that basis uncontracted, and SBKJC core potentials, after Huo and Kim (Chem. Phys. Lett. 319, 576). Ionisation from those cores is left out.", "on_G₀W₀'s_levels": "The same sum, on ωB97X-D3(BJ)'s orbitals in that basis, with their binding energies from PySCF's G₀W₀ (density-fitted, by analytic continuation), and with no level moved. Each estimates a band of the photoelectron spectrum, without spin–orbit coupling, though beyond about 20 eV a real band often breaks up into satellites. Levels that DFT puts deeper than 40 eV only keep DFT's energies, and are marked so. A level's make-up is Löwdin's, in the free atoms' orbitals. Each spin has levels of its own, which only roughly stand for the ion's multiplets.", "dipole_and_polarisability": "ωB97M-V without its VV10 term, in PySCF, with all electrons in x2c-TZVPPall and diffuse functions. The polarisability is the electronic part alone, from the dipole in small static fields."}, "checks_against_measurements": ["On 1 measured peak cross section of a transition metal's compound, BEB on Hartree–Fock's levels is off by 0.30 Å² (2.0%), but that is too few to judge. BEB on G₀W₀'s levels is off by 9.7%.", "The rates, and the cross sections away from the peak, aren't checked.", "On 23 measured first photoelectron bands of transition metals' compounds (mostly closed shells), G₀W₀ is off by a mean of 0.25 eV (2.6%) and at most 0.7 eV, which passes the limit of 5% that was set beforehand. Their deeper levels aren't checked.", "On 16 measured polarisabilities (of hydrides, halides, three metallocenes and OsO4), ωB97M-V is off by a mean of 0.31 Å³ (3.6%), which passes the limit of 6% that was set beforehand, as do its trends. It had no case like this one, so this counts as unchecked."], "doubts": ["Some of these results are doubtful; see the notes after them."], "vertical_ionisation_energy_eV": {"ωB97M-V": 7.96, "PBE0-D3(BJ)": 7.75, "r²SCAN-D4": 7.48, "B2GP-PLYP-D3(BJ)": 7.92, "CCSD(T)": 7.72}, "Hartree–Fock_orbitals_[binding_eV,kinetic_eV,electrons]": [[9.9, 44.0, 1, "moved to the ionisation energy"], [11.0, 41.9, 1], [11.4, 37.2, 2], [11.8, 24.2, 1], [12.2, 23.9, 2], [12.8, 24.5, 5], [13.0, 22.3, 1], [13.3, 22.3, 1], [13.8, 27.1, 2], [14.1, 28.1, 1], [14.4, 29.4, 2], [14.5, 25.7, 1], [14.7, 38.2, 2], [15.0, 37.6, 1], [15.5, 32.8, 2], [15.8, 37.1, 1], [16.0, 27.6, 1], [16.1, 30.4, 1], [18.0, 35.5, 2], [18.2, 27.3, 2], [18.6, 31.9, 2], [23.8, 41.1, 2], [27.3, 37.3, 2], [29.0, 15.9, 5], [29.3, 15.1, 1], [33.7, 48.7, 2], [51.2, 50.4, 2], [52.0, 49.9, 1], [55.5, 50.0, 3], [83.4, 33.2, 1], [86.5, 32.8, 1], [307.4, 436.0, 4], [424.9, 601.9, 2]], "BEB_cross_section_Å²": {"8 eV": 0.00376, "10 eV": 0.191, "12 eV": 0.475, "15 eV": 2.29, "20 eV": 6.89, "30 eV": 13.5, "50 eV": 19.0, "70 eV": 20.2, "100 eV": 19.8, "200 eV": 15.7, "500 eV": 9.21, "1000 eV": 5.58}, "its_peak": {"eV": 75, "Å²": 20.3}, "BEB_rate_coefficient_for_Maxwellian_electrons_m³_per_s": {"kT = 2 eV": {"value": 4.2e-16, "with_the_methods'_highest_and_lowest_ionisation_energies": [4.2e-16, 4.9e-16]}, "kT = 3 eV": {"value": 3.5e-15, "with_the_methods'_highest_and_lowest_ionisation_energies": [3.5e-15, 3.8e-15]}, "kT = 5 eV": {"value": 2.4e-14, "with_the_methods'_highest_and_lowest_ionisation_energies": [2.4e-14, 2.5e-14]}, "kT = 10 eV": {"value": 1.3e-13, "with_the_methods'_highest_and_lowest_ionisation_energies": [1.3e-13, 1.4e-13]}}, "on_G₀W₀'s_levels": {"G₀W₀_levels_[binding_eV,kinetic_eV,electrons,make-up]": [[8.0, 50.0, 1, "46% Mo 4d, 39% Cl 3p"], [8.7, 50.3, 1, "55% Mo 4d, 40% Cl 3p"], [10.2, 38.4, 2, "42% N 2p, 32% Cl 3p"], [10.9, 24.4, 1, "98% Cl 3p"], [11.3, 24.3, 2, "97% Cl 3p"], [11.7, 25.0, 3, "88% Cl 3p"], [11.9, 24.5, 3, "87% Cl 3p"], [12.3, 23.6, 1, "77% Cl 3p"], [12.6, 28.9, 2, "70% Cl 3p, 20% Mo 4d"], [12.9, 29.2, 3, "67% Cl 3p"], [13.2, 27.7, 1, "73% Cl 3p"], [13.2, 30.5, 2, "60% Cl 3p, 31% Mo 4d"], [13.4, 38.2, 1, "23% C 2p, 21% Mo 4d"], [13.6, 36.3, 1, "25% Cl 3p, 22% C 2p"], [14.4, 33.5, 2, "50% C 2p, 32% H 1s"], [15.0, 28.2, 2, "59% C 2p, 36% H 1s"], [16.5, 36.1, 2, "43% C 2p, 30% N 2p"], [16.7, 27.6, 2, "48% C 2p, 22% H 1s"], [17.0, 32.1, 2, "44% C 2p, 25% N 2p"], [21.2, 42.2, 2, "31% H 1s, 25% C 2s"], [24.1, 38.6, 2, "47% C 2s, 29% H 1s"], [24.3, 15.9, 6, "91% Cl 3s"], [28.6, 49.4, 2, "45% N 2s, 25% C 2s"], [46.4, 50.0, 3, "97% Mo 4p", "DFT's"], [48.0, 50.0, 3, "97% Mo 4p", "DFT's"], [74.3, 33.2, 2, "97% Mo 4s", "DFT's"], [281.3, 435.5, 4, "99% C 1s", "DFT's"], [393.8, 601.4, 2, "100% N 1s", "DFT's"]], "BEB_cross_section_Å²": {"10 eV": 0.256, "12 eV": 0.971, "15 eV": 4.01, "20 eV": 9.6, "30 eV": 17.1, "50 eV": 22.9, "70 eV": 24.0, "100 eV": 23.1, "200 eV": 18.1, "500 eV": 10.5, "1000 eV": 6.31}, "its_peak": {"eV": 70, "Å²": 24.0}, "BEB_rate_coefficient_for_Maxwellian_electrons_m³_per_s": {"kT = 2 eV": 6.9e-16, "kT = 3 eV": 5.4e-15, "kT = 5 eV": 3.4e-14, "kT = 10 eV": 1.7e-13}, "agreement": "Its first level, at 8.04 eV, is 1% above ωB97M-V's vertical ionisation energy. Its peak is 18% above that on Hartree–Fock's levels, and its rate at kT = 3 eV is 55% above theirs."}, "in_ωB97M-V": {"dipole_moment_D": 5.16, "mean_polarisability_Å³": 18.3}, "atoms_in_ωB97X-D3(BJ)_Å": "Mo 0.000 0.000 0.000; Cl -0.750 0.440 -2.096; Cl -0.067 2.025 1.006; Cl 2.123 -0.693 0.404; C -1.328 -2.378 0.461; N -1.231 -1.012 0.959; C -2.085 -0.675 2.085; H -0.639 -2.522 -0.393; H -2.348 -2.597 0.104; H -1.043 -3.103 1.242; H -1.929 0.371 2.370; H -1.850 -1.323 2.947; H -3.145 -0.822 1.814", "notes_on_the_results": {"doubts": ["In the reference determinant of B2GP-PLYP-D3(BJ), MoCl3(NMe2)⁺ at the neutral's structure is a mixture of spins (⟨S²⟩ is 1.16, against 0.75 for a pure doublet), which makes B2GP-PLYP-D3(BJ) less sure."]}, "run_times": ["ωB97X-D3(BJ) relaxations of a neutral species, with its vibrations, and its single points in four functionals and with spin–orbit coupling, and its ions at that structure, its Hartree–Fock orbitals and its dipole in small fields, in PySCF (13 atoms): 1,686 s on 8 vCPUs (Intel Xeon).", "ωB97X-D3(BJ) single points of a neutral and its cation, with the neutral's Hartree–Fock orbitals and G0W0 levels, in PySCF (13 atoms): 281 s on 8 vCPUs (Intel Xeon)."]}